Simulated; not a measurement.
{"formula": "BaSr7MnTi7O24", "space_group": "R3m", "property": "band gap and magnetic moments under pressure", "method": {"name": "r²SCAN+U (U = 1.7 eV on Mn and 1.4 eV on Ti), from cells of slightly less and more volume with the shape and atoms relaxed, at 0 K", "program": "dft", "known_error": "In our tests of r²SCAN on nine mostly stiff crystals without moments, the gap's dE/d ln V was on average 1.0 eV from the measured one and its dE/dP 7 meV per GPa, though a soft crystal's error per GPa can be many times that, and those tests say nothing of a magnet's slopes."}, "notes": ["The remaining notes are on the crystal's structure and ground state.", "In our tests on oxides, the gap in r²SCAN with a U missed measured ones by 0.5 eV on average, and was about as often too wide as too narrow.", "r²SCAN+U can choose the wrong magnetic order, or give one to a crystal that really has none."], "caution": "Some of these results are doubtful; see the notes after them.", "structure": {"cell": {"a": 11.054, "c": 13.536}, "sites": [["Ba", "3a", 0, 0, -0.0001], ["Sr", "3a", 0, 0, 0.4972], ["Sr", "9b", 0.1657, 0.8343, 0.3312], ["Sr", "9b", 0.168, 0.832, 0.8323], ["Mn", "3a", 0, 0, 0.2493], ["Ti", "3a", 0, 0, 0.7475], ["Ti", "9b", 0.1659, 0.8341, 0.5815], ["Ti", "9b", 0.168, 0.832, 0.0818], ["O", "9b", 0.0831, 0.9169, 0.6643], ["O", "9b", 0.083, 0.917, 0.1693], ["O", "9b", 0.2488, 0.7512, 0.4966], ["O", "9b", 0.2517, 0.7483, 0.9982], ["O", "18c", 0.0004, 0.2534, 0.9988], ["O", "18c", 0.0847, 0.4176, 0.1651]], "relaxed_in": "r²SCAN+U (U = 1.7 eV on Mn and 1.4 eV on Ti)", "starting_structure": "a calculated one from the Materials Project"}, "values": {"gap_slope_with_pressure_meV_per_GPa": null, "gap_slope_with_log_volume_eV": null, "least_direct_gap_slope_with_log_volume_eV": null, "log_moment_slope_with_log_volume": 0.43, "hydrostatic_bulk_modulus_GPa": 174}, "ground_state": {"method": "r²SCAN+U", "program": "dft", "energy_above_hull_meV_per_atom": 9, "band_gap_eV": 2.1, "magnetic_order": "antiferromagnetic"}, "notes_on_the_results": {"notes": ["With 2% less and more volume (steps of 0.02 in ln V), and the shape and atoms relaxed, in the same magnetic order, the pressure changes by +3.90 and −3.07 GPa, which is a bulk modulus of 174 GPa. Each 1% of volume changes a by 0.32% and c by 0.36%.", "The r²SCAN+U gap changes by +134 meV when squeezed and by −48 meV when stretched. Those make no single slope. The squeezed side alone gives a dE/d ln V of −6.69 eV and the stretched side −2.42, and neither counts as a result.", "The least direct gap is given no slope, since the cell folds the bands of a smaller one.", "The integral of the spin density's size, which is 0.09 μB per atom, changes by −0.93% when squeezed and by +0.79% when stretched, so d ln m/d ln V is 0.43."]}, "run_times": {"this_property": ["r²SCAN+U relaxation in a fixed cell, 5 runs (80 atoms, 50 k-points, spin-polarised): from 2.3 min (5 steps) to 9.9 min (7 steps) on 16 vCPUs, summing to 25 min.", "r²SCAN+U single point with band energies, 3 runs (80 atoms, 50 k-points, bands at 22 k-points, spin-polarised): 97 s to 2.2 min each on 16 vCPUs (AMD EPYC), summing to 5.8 min.", "Together these used 8.1 vCPU-hours."]}}